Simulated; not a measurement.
{"formula": "BaMg7Ag5", "space_group": "Imm2", "property": "Bader charges", "method": {"name": "r²SCAN, with Bader's analysis of an all-electron density by linearised augmented plane waves (LAPW), on the structure that was relaxed by PAW", "program": "The DFT code, after a first analysis in the DFT code", "known_error": "LAPW is used since a first analysis by PAW showed a very flat density between the atoms. There a small change of the density can create, remove or multiply the electrons outside the atoms, and the DFT code warns that even a small error or strain can change an atom's charge by over 1 e. We give no figure for LAPW's own error, and these values are for one functional, one volume and one k-mesh, and for its default basis. A larger basis can still change or remove a faint maximum."}, "notes": ["Sites are numbered by element in the order of the structure's list, and are given only where an element's atoms differ by 0.05 e or more.", "A Bader charge is not an oxidation state: in a salt it's usually smaller, and in an alloy it also counts how the atoms share the space.", "Our own script averages the atoms' charges, and gives any maximum of the density on a bond between two like atoms of a non-metal or metalloid to those atoms.", "Electrons between the atoms, as in an electride, count as an atom's unless the density has a maximum there."], "values": {"mean_charges_e": {"Ba": 1.05, "Mg": 1.14, "Ag": -1.78}, "charges_of_unlike_sites_e": {"Mg1": 0.92, "Mg2": 1.1, "Mg3": 1.2, "Mg4": 1.24, "Mg5": 1.15, "Ag1": -1.22, "Ag2": -1.92}, "mean_basin_volumes_Å3": {"Ba": 28.2, "Mg": 11.2, "Ag": 34.8}, "electrons_outside_the_atoms_per_formula_unit": 0.13}, "structure": {"cell": {"a": 5.641, "b": 10.081, "c": 9.903}, "sites": [["Ba", "2a", 0, 0, 0], ["Mg", "2a", 0, 0, 0.3404], ["Mg", "2a", 0, 0, 0.6418], ["Mg", "2b", 0, 0.5, 0.2614], ["Mg", "4d", 0, 0.2835, 0.4937], ["Mg", "4d", 0, 0.3513, 0.9774], ["Ag", "2b", 0, 0.5, 0.7144], ["Ag", "8e", 0.2494, 0.2548, 0.2396]], "relaxed_in": "r²SCAN", "starting_structure": "a calculated one from the Alexandria database"}, "ground_state": {"method": "r²SCAN", "program": "dft", "energy_above_hull_meV_per_atom": 57, "magnetic_order": "none"}, "notes_on_the_results": {"notes": ["The density has maxima away from the nuclei, whose 0.13 electrons per formula unit belong to no atom.", "The cell's one such maximum is faint: on the way to a nearby nucleus the density falls by only 0.067%. The charges of a formula unit's atoms add up to the electrons outside the atoms, and so depend on it too.", "No other run in this record confirms LAPW's figures."]}, "run_times": {"this_property": ["r²SCAN single point with Bader charges (13 atoms, 320 k-points): 38 s on 16 vCPUs (Intel Xeon).", "r²SCAN all-electron LAPW single point with Bader charges (13 atoms, 320 k-points): 5.1 min on 4 vCPUs (Intel Xeon).", "Together these used 31 vCPU-minutes."]}}